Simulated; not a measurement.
{"formula": "C17H16BrClN2Pt", "space_group": "P-1", "property": "electric field gradients and quadrupole couplings", "method": {"name": "r²SCAN+rVV10", "program": "dft", "known_error": "In our tests on 74 crystals, 83 quadrupole couplings of various elements lay typically 10% from the measured ones, and within 25% four times in five, though small ones can be far off."}, "notes": ["The gradients are for atoms at rest. Vzz is the tensor's principal value of largest size. A coupling is the size of eQVzz/h, for the isotope's tabulated quadrupole moment Q (Stone, IAEA, INDC(NDS)-0833, 2021). A site's number counts its element's sites in the structure's order.", "Spin–orbit coupling is left out, which can move the gradients at and beside Pt. In our tests it moved some heavy elements' by next to nothing, and Bi's in Bi₂Se₃ by over half.", "Our tests had no ²H, and no ¹⁴N in a molecule. Where water or a CH₃, NH₃ or NH₄ group turns, a measured coupling is an average, and can be far smaller.", "The remaining notes are on the crystal's structure and ground state.", "In a crystal of molecules, the gap in r²SCAN+rVV10 was typically 35 to 45% narrower than by G₀W₀ in our tests.", "With spin–orbit coupling a gap in r²SCAN+rVV10 is usually too narrow, so it needn't be nearer the real one than the gap without."], "caution": "Some of these results are doubtful; see the notes after them.", "values": {"sites": {"N1": {"Vzz_1e21_V_per_m2": -2.93, "asymmetry": 0.08, "isotope": "14N", "quadrupole_coupling_size_MHz": 1.45, "highest_NQR_line_MHz": 1.11}, "N2": {"Vzz_1e21_V_per_m2": 4.15, "asymmetry": 0.37, "isotope": "14N", "quadrupole_coupling_size_MHz": 2.05, "highest_NQR_line_MHz": 1.73}, "H1": {"Vzz_1e21_V_per_m2": 2.74, "asymmetry": 0.08, "isotope": "2H", "quadrupole_coupling_size_MHz": 0.19, "highest_NQR_line_MHz": 0.146}, "H2": {"Vzz_1e21_V_per_m2": 2.9, "asymmetry": 0.06, "isotope": "2H", "quadrupole_coupling_size_MHz": 0.2, "highest_NQR_line_MHz": 0.153}, "H3": {"Vzz_1e21_V_per_m2": 2.71, "asymmetry": 0.07, "isotope": "2H", "quadrupole_coupling_size_MHz": 0.187, "highest_NQR_line_MHz": 0.144}, "H4": {"Vzz_1e21_V_per_m2": 2.85, "asymmetry": 0.1, "isotope": "2H", "quadrupole_coupling_size_MHz": 0.197, "highest_NQR_line_MHz": 0.153}, "H5": {"Vzz_1e21_V_per_m2": 2.82, "asymmetry": 0.07, "isotope": "2H", "quadrupole_coupling_size_MHz": 0.195, "highest_NQR_line_MHz": 0.15}, "H6": {"Vzz_1e21_V_per_m2": 2.81, "asymmetry": 0.06, "isotope": "2H", "quadrupole_coupling_size_MHz": 0.194, "highest_NQR_line_MHz": 0.148}, "H7": {"Vzz_1e21_V_per_m2": 2.96, "asymmetry": 0.06, "isotope": "2H", "quadrupole_coupling_size_MHz": 0.204, "highest_NQR_line_MHz": 0.156}, "H8": {"Vzz_1e21_V_per_m2": 2.84, "asymmetry": 0.13, "isotope": "2H", "quadrupole_coupling_size_MHz": 0.196, "highest_NQR_line_MHz": 0.154}, "H9": {"Vzz_1e21_V_per_m2": 2.89, "asymmetry": 0.07, "isotope": "2H", "quadrupole_coupling_size_MHz": 0.2, "highest_NQR_line_MHz": 0.153}, "H10": {"Vzz_1e21_V_per_m2": 2.8, "asymmetry": 0.06, "isotope": "2H", "quadrupole_coupling_size_MHz": 0.193, "highest_NQR_line_MHz": 0.148}, "H11": {"Vzz_1e21_V_per_m2": 2.81, "asymmetry": 0.07, "isotope": "2H", "quadrupole_coupling_size_MHz": 0.195, "highest_NQR_line_MHz": 0.149}, "H12": {"Vzz_1e21_V_per_m2": 2.79, "asymmetry": 0.03, "isotope": "2H", "quadrupole_coupling_size_MHz": 0.193, "highest_NQR_line_MHz": 0.146}, "H13": {"Vzz_1e21_V_per_m2": 2.82, "asymmetry": 0.04, "isotope": "2H", "quadrupole_coupling_size_MHz": 0.195, "highest_NQR_line_MHz": 0.148}, "H14": {"Vzz_1e21_V_per_m2": 2.9, "asymmetry": 0.06, "isotope": "2H", "quadrupole_coupling_size_MHz": 0.2, "highest_NQR_line_MHz": 0.153}, "H15": {"Vzz_1e21_V_per_m2": 2.78, "asymmetry": 0.03, "isotope": "2H", "quadrupole_coupling_size_MHz": 0.192, "highest_NQR_line_MHz": 0.145}, "H16": {"Vzz_1e21_V_per_m2": 2.87, "asymmetry": 0.05, "isotope": "2H", "quadrupole_coupling_size_MHz": 0.199, "highest_NQR_line_MHz": 0.152}, "Pt": {"Vzz_1e21_V_per_m2": null}, "C1": {"Vzz_1e21_V_per_m2": 2.72, "asymmetry": 0.21}, "C2": {"Vzz_1e21_V_per_m2": 2.86, "asymmetry": 0.14}, "C3": {"Vzz_1e21_V_per_m2": -2.93, "asymmetry": 0.15}, "C4": {"Vzz_1e21_V_per_m2": 2.59, "asymmetry": 0.51}, "C5": {"Vzz_1e21_V_per_m2": -2.13, "asymmetry": 0.62}, "C6": {"Vzz_1e21_V_per_m2": 2.35, "asymmetry": 0.87}, "C7": {"Vzz_1e21_V_per_m2": 3.03, "asymmetry": 0.1}, "C8": {"Vzz_1e21_V_per_m2": 1.45, "asymmetry": 0.34}, "C9": {"Vzz_1e21_V_per_m2": -2.05, "asymmetry": 0.33}, "C10": {"Vzz_1e21_V_per_m2": 2.5, "asymmetry": 0.24}, "C11": {"Vzz_1e21_V_per_m2": 2.26, "asymmetry": 0.6}, "C12": {"Vzz_1e21_V_per_m2": -3.5, "asymmetry": 0.63}, "C13": {"Vzz_1e21_V_per_m2": 3.01, "asymmetry": 0.07}, "C14": {"Vzz_1e21_V_per_m2": 4.37, "asymmetry": 0.12}, "C15": {"Vzz_1e21_V_per_m2": 2.0, "asymmetry": 0.43}, "C16": {"Vzz_1e21_V_per_m2": 2.37, "asymmetry": 0.25}, "C17": {"Vzz_1e21_V_per_m2": 0.75, "asymmetry": 0.41}, "Br": {"Vzz_1e21_V_per_m2": 73.3, "asymmetry": 0.11, "isotope": "79Br", "quadrupole_coupling_size_MHz": 547, "highest_NQR_line_MHz": 274}, "Cl": {"Vzz_1e21_V_per_m2": 15.6, "asymmetry": 0.15, "Vzz_axis": "towards a neighbouring Pt", "isotope": "35Cl", "quadrupole_coupling_size_MHz": 30.9, "highest_NQR_line_MHz": 15.5}}}, "structure": {"cell": {"a": 8.661, "b": 9.7, "c": 10.466, "alpha": 84.41, "beta": 71.03, "gamma": 79.77}, "sites": [["N", "2i", 0.1879, 0.2121, 0.1033], ["N", "2i", 0.2168, 0.4085, 0.1808], ["H", "2i", 0.1251, 0.8911, 0.233], ["H", "2i", 0.1546, -0.0048, 0.4333], ["H", "2i", 0.1237, 0.5372, 0.8346], ["H", "2i", 0.152, 0.0394, 0.0189], ["H", "2i", 0.1132, 0.608, 0.5788], ["H", "2i", 0.1909, 0.2442, 0.4216], ["H", "2i", 0.1408, 0.7772, 0.4856], ["H", "2i", 0.1977, 0.2887, 0.9018], ["H", "2i", 0.1712, 0.7634, 0.7095], ["H", "2i", 0.3195, 0.3979, 0.4952], ["H", "2i", 0.3976, 0.6192, 0.088], ["H", "2i", 0.4081, 0.7947, 0.2914], ["H", "2i", 0.4319, 0.3531, 0.7414], ["H", "2i", 0.4502, 0.8429, 0.9591], ["H", "2i", 0.4769, 0.2566, 0.5958], ["H", "2i", 0.4967, 0.4141, 0.3411], ["Pt", "2i", 0.19, 0.5512, 0.3261], ["C", "2i", 0.1485, 0.9981, 0.2275], ["C", "2i", 0.1625, 0.0577, 0.3405], ["C", "2i", 0.1612, 0.0763, 0.1099], ["C", "2i", 0.1851, 0.195, 0.3351], ["C", "2i", 0.1967, 0.2743, 0.2143], ["C", "2i", 0.2055, 0.3107, 0.9984], ["C", "2i", 0.1934, 0.6046, 0.8636], ["C", "2i", 0.1797, 0.6647, 0.4887], ["C", "2i", 0.2246, 0.4315, 0.0472], ["C", "2i", 0.22, 0.7312, 0.7925], ["C", "2i", 0.2545, 0.564, 0.9722], ["C", "2i", 0.3113, 0.8159, 0.8283], ["C", "2i", 0.3475, 0.6509, 0.0053], ["C", "2i", 0.3473, 0.6107, 0.4171], ["C", "2i", 0.3785, 0.4616, 0.4077], ["C", "2i", 0.3771, 0.7766, 0.9334], ["C", "2i", 0.4682, 0.704, 0.3372], ["Br", "2i", 0.3457, 0.9891, 0.7303], ["Cl", "2i", 0.0557, 0.3299, 0.7149]], "relaxed_in": "r²SCAN+rVV10", "starting_structure": "a measured one from the Crystallography Open Database"}, "ground_state": {"method": "r²SCAN+rVV10", "program": "dft", "energy_above_hull_meV_per_atom": 242, "magnetic_order": "none"}, "notes_on_the_results": {"notes": ["In 10²¹ V/m², Vzz comes out as +24.0 (asymmetry 0.67) at Pt. That isn't given as a value, since it's what is left of large parts that cancel, on which our codes have disagreed.", "By Löwdin's projections, Cl's p orbital along the axis of Vzz holds 1.70 electrons, and the two across it 1.95 each on average. These counts move charge from anions to cations, so they compare only between sites with like neighbours, and to about 0.03 electron. In our tests such counts followed large changes of a gradient, but not always those of about 10%.", "Where the asymmetry is near 1, Vzz's sign and axis say little.", "The remaining notes are on the crystal's structure and ground state.", "The crystal's relaxation moved far from the starting structure."]}, "run_times": {"this_property": ["r²SCAN+rVV10 single point with electric field gradients (76 atoms, 60 k-points): 28 s on 16 vCPUs (AMD EPYC).", "r²SCAN+rVV10 single point (76 atoms, 60 k-points): 2.2 min on 16 vCPUs (Intel Xeon).", "Together these used 42 vCPU-minutes."]}}